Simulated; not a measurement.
{"step": "CHCHCHCHCH* → CHCHCHCHC* + H*", "face": "W(110)", "about": "Part of a network of reactions for the thermal atomic layer deposition of W on itself. The slab was cut from the crystal at rev-vdW-DF2's lattice (a = 3.172 Å), and is 6.7 Å thick, with its lowest 50% of atoms held. In rev-vdW-DF2's tests of this slab with Cl, CO and an adatom, a finer k-mesh than the energies' moved an energy of adsorption by up to 0.04 eV (2.1%), a wider cell (where the site was the same) by 0.010 eV (0.5%), and more held layers by 0.02 eV (0.8%), where the percentages are of those energies' mean size.", "method": "Plane-wave PAW DFT in our DFT code. rev-vdW-DF2 made the structures and vibrations, from starts that learned potentials proposed, and r²SCAN+rVV10, optB88-vdW and RPBE are single points on those structures. optB88-vdW is close kin to rev-vdW-DF2, so their agreement shows little, and RPBE has no dispersion, so it binds large fragments too weakly. A star marks what is adsorbed. Each fragment is alone in its cell on a clean face, where a film that grows is crowded and rough. Energies are electronic, with no zero-point energy unless they say so. The slab is W64, with its lowest 32 atoms held, in a cell of 1.14 nm² by 22.5 Å, with a dipole correction. Its k-mesh is 3×3 for structures and 3×3 for energies, which are extrapolated from a Gaussian smearing of 0.2 eV. Each energy had a search for lower electronic states. rev-vdW-DF2's also tested for a magnet, and the other methods have spin only where it found one. Wavenumbers are with the slab held still, so by the reduced mass the stretch of a bond to one of its atoms is too low, by up to about half where that atom is much the lighter. Reactants and products are each at their lowest found, and apart, from runs that aren't among those timed here. Atoms count as bonded within 1.22 times the sum of their covalent radii plus 0.1 Å, and hollows of different stacking aren't told apart.", "search": "The learned potential PET-MAD began 18 scans and 40 guesses with the bonds half made, and refined the lowest, which it also tried at 24 other places. Another learned potential climbed from 32 copies of the lowest tops. DFT tried 2 of the lowest paths, and a lower one may exist. Moves between sites and conformers are taken to be faster than the step. One calculator jumped between all these structures, which is the likely cause of any warning on its trajectory's energy.", "known_errors": ["Against 15 barriers of small molecules on Ru, Rh, Ir and NiAl, derived from measurements (three are those of functionals that match molecular beams, one of them RPBE), the mean absolute error was 0.41 eV (46% of the mean size) in rev-vdW-DF2, 0.50 (55%) in r²SCAN+rVV10, 0.35 (39%) in optB88-vdW and 0.16 (18%) in RPBE. On average rev-vdW-DF2 put the 7 from the gas 0.56 eV (77%) too low, the 5 splittings on the surface 0.29 eV (31%) too low and the 3 recombinations 0.28 eV (22%) too high. In rev-vdW-DF2, 29 differences between them of over 0.2 eV (0.87 on average) were 58% off, and 86% had the right sign. So rev-vdW-DF2 missed our pass mark (0.2 eV and 25%, with differences under 50% off and 85% right in sign). RPBE met it. Trends between faces are barely tested. No measured case had a halogen, a precursor or a large ligand, or was on Mo or a silicide.", "A random 162 steps were searched again on PET-MAD alone, about three times as hard and from another seed. In rev-vdW-DF2 its top was over 0.1 eV lower (about 14% of a typical barrier) in 24, and that much higher in 11. Only 10 of the lower ones were converged saddles that lead to the products, and those were at most 0.5 eV lower.", "As a test of the program alone, VASP made r²SCAN+rVV10 single points on the same structures for 1099 steps of smaller fragments without spin. Its barriers differed from our DFT code's by a mean 0.004 eV (0.6% of their mean size), and by at most 0.03."], "outcome": "The top is a saddle that was converged on DFT's forces, with a negative curvature along its mode. DFT relaxations from its two sides gave the structures before and after it. Those could stop at 0.05 eV/Å, so either may be a shelf and no true minimum.", "top_above_the_reactants_eV": {"rev-vdW-DF2": 0.38, "r²SCAN+rVV10": 0.43, "optB88-vdW": 0.35, "RPBE": 0.33, "range": "0.10 eV, 27% of their mean size (0.08 eV without RPBE)"}, "reaction_energy_eV": {"rev-vdW-DF2": -0.57, "r²SCAN+rVV10": -0.68, "optB88-vdW": -0.63, "RPBE": -0.68, "range": "0.11 eV, 17% of their mean size (0.11 eV without RPBE)", "signs": "agree"}, "rates": {"about": "By transition-state theory, at kT/h over the highest in free energy of the top and the two sides, with no tunnelling, diffusion or count of equivalent paths. Where two fragments meet, a constant is per site, and is to be multiplied by both coverages. The adsorbate's atoms vibrate harmonically on a rigid slab, with imaginary modes and those under 50 cm⁻¹ raised to that, which understates the entropy of what is loosely bound.", "°C": [200, 300, 400], "forward": {"rev-vdW-DF2_zero_point_change_to_the_top_eV": -0.07, "rev-vdW-DF2_prefactor_over_the_top_at_300_°C_per_s": "1.5e+13", "log10_rate_constant_per_s": {"rev-vdW-DF2": [9.8, 10.5, 10.9], "r²SCAN+rVV10": [9.3, 10.1, 10.6], "optB88-vdW": [10.2, 10.8, 11.2], "RPBE": [10.4, 10.9, 11.3], "range": [1.1, 0.8, 0.7], "range_without_RPBE": [0.9, 0.7, 0.6]}}, "backward": {"rev-vdW-DF2_zero_point_change_to_the_top_eV": -0.03, "rev-vdW-DF2_prefactor_over_the_top_at_300_°C_per_s": "8.9e+12", "log10_rate_constant_per_s": {"rev-vdW-DF2": [3.0, 4.8, 6.0], "r²SCAN+rVV10": [1.4, 3.5, 4.9], "optB88-vdW": [2.8, 4.6, 5.9], "RPBE": [2.4, 4.3, 5.6], "range": [1.6, 1.3, 1.1], "range_without_RPBE": [1.6, 1.3, 1.1]}}}, "in_rev-vdW-DF2": {"apart": {"CHCHCHCHCH*": "C to 3 W (×2); C to 2 W; H to 1 W (×2); C to 1 W (×2)", "CHCHCHCHC*": "C to 3 W (×2); C to 1 W (×3); H to 1 W", "H*": "H to 3 W"}, "along_the_path": {"before": {"eV_against_the_top_on_the_structures_mesh": -0.38, "parting_C9–H10_Å": 1.16, "bonded": "C to 3 W (×2); H to 1 W (×2); C to 1 W (×3)"}, "top": {"eV_against_the_top_on_the_structures_mesh": 0.0, "parting_C9–H10_Å": 1.54, "bonded": "C to 3 W (×2); H to 1 W (×2); C to 1 W (×3)"}, "after": {"eV_against_the_top_on_the_structures_mesh": -0.88, "parting_C9–H10_Å": 2.71, "bonded": "C to 3 W (×2); H to 1 W; C to 1 W (×3); H to 3 W"}}, "at_the_top": {"bonds_to_the_slab_Å": {"C1–W(s)": [2.17, 2.2, 2.33], "H2–W(s)": [2.02], "C3–W(s)": [2.3], "C5–W(s)": [2.64], "C7–W(s)": [2.29], "C9–W(s)": [2.14, 2.14, 2.24], "H10–W(s)": [1.81]}, "own_bonds_Å": {"C1–H2": 1.16, "C1–C3": 1.44, "C3–C5": 1.43, "C5–C7": 1.43, "C7–C9": 1.43}, "bader_charge_e": -1.85, "bader_charges_e": {"C1": -0.68, "C3": -0.16, "C5": -0.1, "C7": -0.14, "C9": -0.75}, "work_function_eV": {"clean": 5.02, "with_it": 4.48}, "d_band_centre_of_the_bonded_atoms_when_clean_eV": 0.0, "largest_move_of_a_slab_atom_Å": 0.15, "wavenumbers_cm-1": "1024i 174 193 272 283 370 399 427 465 517 527 556 710 758 774 799 898 945 1081 1160 1195 1229 1345 1378 1414 1738 2394 3005 3031 3063", "structure_Å": "C1 0.00 0.00 1.55; H2 -0.90 0.60 1.97; C3 0.10 -1.22 2.30; H4 -0.73 -1.54 2.96; C5 1.34 -1.91 2.46; H6 1.31 -2.86 2.99; C7 2.64 -1.35 2.26; H8 3.47 -1.83 2.80; C9 2.87 -0.20 1.43; H10 4.40 -0.15 1.63; W(s) -1.34 0.81 0.01; W(s) -0.31 -1.81 0.12; W(s) 1.46 0.77 0.15; W(s) 2.45 -1.92 0.06; W(s) 4.22 0.72 0.05"}}, "run_times": ["a search for a fragment's poses with the learned potential PET-MAD (74 atoms): 258 s on 16 vCPUs (AMD EPYC).", "a search for a step's saddles with the learned potential PET-MAD (74 atoms): 523 s on 16 vCPUs (Intel Xeon).", "rev-vdW-DF2 search for a saddle and its ends in our DFT code, with the learned potential PET-MAD choosing the steps (74 atoms): 1,138 s on 16 vCPUs (Intel Xeon).", "rev-vdW-DF2 relaxation of a slab in our DFT code (64 atoms): 78 s on 16 vCPUs (Intel Xeon).", "rev-vdW-DF2 single point on a slab in our DFT code, with a search for lower electronic states, 3 runs (64 to 74 atoms): 35 to 337 s each on 16 vCPUs (AMD EPYC).", "r²SCAN+rVV10 single point on a slab in our DFT code, with a search for lower electronic states, 2 runs (64 to 74 atoms): 161 to 196 s each on 16 vCPUs (AMD EPYC, Intel Xeon).", "optB88-vdW single point on a slab in our DFT code, with a search for lower electronic states, 2 runs (64 to 74 atoms): 75 to 163 s each on 16 vCPUs (AMD EPYC, Intel Xeon).", "RPBE single point on a slab in our DFT code, with a search for lower electronic states, 2 runs (64 to 74 atoms): 36 to 43 s each on 16 vCPUs (AMD EPYC).", "searches for saddles and their ends with a learned potential, and not DFT (74 atoms): 21 s on one shared H100.", "rev-vdW-DF2 force constants of an adsorbate by finite differences in our DFT code, 2 runs (74 atoms): 1,494 to 2,356 s each on 16 vCPUs (Intel Xeon)."]}